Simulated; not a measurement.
{"formula": "Ca4PbSn", "space_group": "P4/mmm", "property": "refractive index and optical absorption", "method": {"name": "r²SCAN by independent particles, moved to HSE06's gap, without excitons, local fields, phonons or spin–orbit coupling", "program": "dft", "known_error": "In our tests on 54 crystals with direct gaps over 1.2 eV, it missed the refractive index measured below the gap by 3% on average, while Abbe numbers were about a quarter too high, and absorption near the edge was often only half the measured."}, "notes": ["If p, d or f levels of Pb form a band edge, spin–orbit coupling mixes them, which can brighten a weak or forbidden transition, though not one that parity forbids.", "The onsets share the error of HSE06's gap. In our tests on 56 compounds of Tl, Pb or Bi, HSE06 without spin–orbit coupling missed the measured gap by 0.5 eV on average, and was usually too wide.", "The remaining notes are on the crystal's structure and ground state.", "The ground state's two gaps alone don't show whether spin–orbit coupling has inverted the bands.", "Without spin–orbit coupling, the gap in r²SCAN of a compound of Pb, Bi or Po can be far wider than the real one, as it is in PbTe and Bi₂Te₃.", "With spin–orbit coupling a gap in r²SCAN is usually too narrow, unless the bands are inverted, so it needn't be nearer the real one than the gap without."], "caution": "Some of these results are doubtful; see the notes after them.", "values": {"refractive_index_at_long_wavelengths": 3.22, "electronic_permittivity": 10.4, "refractive_index_at_589_nm": 3.21, "refractive_index_at_589_nm_by_polarisation": {"across c": 3.24, "along c": 3.15}, "birefringence_at_long_wavelengths": 0.001, "birefringence_at_589_nm": 0.091, "abbe_number": null, "onset_of_direct_absorption_at_1_per_μm_eV": 1.17, "onset_above_band_gap_eV": 0.24, "onset_of_direct_absorption_at_10_per_μm_eV": 1.45, "direct_absorption_at_589_nm_per_μm": 29, "efficiency_of_an_ideal_solar_cell_0.5_μm_thick_by_direct_absorption_percent": 24.4}, "structure": {"cell": {"a": 5.35, "c": 7.566}, "sites": [["Ca", "4i", 0, 0.5, 0.2509], ["Pb", "1a", 0, 0, 0], ["Sn", "1d", 0.5, 0.5, 0.5]], "relaxed_in": "r²SCAN", "starting_structure": "a calculated one from the Alexandria database"}, "ground_state": {"method": "r²SCAN", "program": "dft", "energy_above_hull_meV_per_atom": 14, "magnetic_order": "none"}, "notes_on_the_results": {"notes": ["Every transition is moved up by 0.21 eV, which makes the least direct gap 1.13 eV, as in HSE06. The band gap in HSE06 is 0.93 eV, and without phonons nothing is absorbed between the two.", "The transition across r²SCAN's least direct gap, at M, is weak: its Kane energy 2|p|²/m is 0.72 eV, as a mean over polarisations (0.00 across c and 2.2 along c). The first transition at that point whose mean Kane energy is 1 eV or more lies 0.12 eV higher.", "The polarisations' onsets lie close together: their spread, from where one reaches 1 per μm to where all do, is 0.03 eV.", "Up to 8 eV, the mean ε₂, smoothed by 0.1 eV, has 5 peaks, of which the lowest in energy and the most prominent are 8.6 at 2.0 eV, 18 at 3.3 eV, 9.9 at 4.6 eV and 4.6 at 6.3 eV.", "Light of 589 nm lies above the direct gap, so the index there is the real part of a complex one, which we haven't tested and which can change fast with the wavelength. The mean index rises by 0.2058 from 656 to 486 nm, for an Abbe number of 10.6, which doesn't count, since the crystal absorbs at or near those wavelengths.", "Sunlight (AM1.5G) offers 51.7 mA/cm² above the band gap of 0.93 eV, of which a film 500 nm thick on a mirror, with no reflection at its front, absorbs 41.5 by direct transitions. With only the radiative loss of a perfect absorber with that gap, a film's efficiency would be 24.4%.", "Spin–orbit coupling, which is left out, narrows the least direct gap by 0.31 eV, and may move the onsets by as much. A solar cell's efficiency could be far from this one."]}, "run_times": {"this_property": ["HSE06 single point (6 atoms, 64 k-points): 10 s on 16 vCPUs (Intel Xeon).", "r²SCAN single point with independent-particle optics (6 atoms, 150 k-points, 75-point k-mesh for the optics, 92 bands, k·p interpolation between the k-points): 21 s on 4 vCPUs (AMD EPYC).", "r²SCAN single point with independent-particle optics (6 atoms, 150 k-points, 1 k-point for the optics, 31 empty bands): 17 s on 4 vCPUs (Intel Xeon).", "Together these used 5.2 vCPU-minutes."]}}